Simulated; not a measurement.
{"material": "amorphous Si₅₆Ti₂₁Ca₁₃B₁₀ oxide", "family": "silicate glasses and oxynitrides", "design": {"base": "Si", "second": "B", "second_percent": 10, "third": "Ti", "third_percent": 21, "fourth": "Ca", "fourth_percent": 13, "nitrogen": 0}, "nominal_atomic_percent": {"B": 3.55, "Ca": 4.61, "O": 64.54, "Si": 19.86, "Ti": 7.45}, "method": "One cell of this glass, which learned potentials quenched from the melt and DFT then relaxed. One cell's values scatter about the glass's. Springs kept the hot anions from pairing. So fast a quench leaves more disorder than a real glass has, and the composition may really crystallise or unmix. VASP then calculated the cells in r²SCAN+rVV10 at one k-point, without spin. A learned potential proposes how the ions follow a strain or a field, and directions in which it slides are pinned. That can leave one cell's modulus a fifth too high. The moduli are Voigt's averages, an upper bound. Neighbours are counted within 1.32 times the cation's usual distance to its three nearest anions, and their means are over the cations. The mean bond length averages each kind of bond's median. The formation energy is from the elements' crystals and molecules, with no correction. The electrons' responses are plain r²SCAN's. The spectrum is of independent electrons on a finer mesh, with the empty bands raised by HSE06's shift. Tauc's line is fitted where α is 30,000 to 200,000 per cm, and no gap is given where it ends well below the cells' lowest transitions. The index is at 633 nm, from ε∞ in a finite field, with that spectrum's dispersion.", "check_against_measurements": {"summary": "Against measurements on dense films and bulk glasses of oxides and oxynitrides, this method's mean error, and its root-mean-square error in a change, were: density 1% low and 5% (45 cases); Young's modulus 18% low and 21% (29 cases); index 1% high and 3% (34 cases); dielectric constant κ 3% low and 37% (76 cases); Tauc gap 13% low and 23% (31 cases, and 1 with no value). Over amorphous materials of all sorts, they were 1% high and 2% for 50 bond lengths, and 1% high and 13% for 53 coordination numbers. No formation energy or thermal conductivity was compared.", "properties": {"density": {"bar": "met", "least_change_taken_as_resolved": "12%"}, "Young's modulus": {"bar": "missed, with an error in a change of 21% (23% among films), against a bar of 11% and 64% for predicting no change", "least_change_taken_as_resolved": "26%"}, "refractive index": {"bar": "missed, with an error in a change of 4.1% among films, against a bar of 3.5% and 19% for predicting no change", "least_change_taken_as_resolved": "7%"}, "dielectric constant κ": {"bar": "missed, with an error in a change of 37% (45% among films), against a bar of 15% and 90% for predicting no change", "least_change_taken_as_resolved": "57%"}, "Tauc gap": {"bar": "missed, with an error in a change of 23%, against a bar of 9% and 39% for predicting no change", "least_change_taken_as_resolved": "26%"}, "mean bond length": {"bar": "missed, with an error in a change of 2.7% among films, against a bar of 2% and 22% for predicting no change", "least_change_taken_as_resolved": "4%"}, "mean coordination number": {"bar": "missed, with an error in a change of 13% (15% among films), against a bar of 10% and 69% for predicting no change", "least_change_taken_as_resolved": "17%"}}}, "atoms_in_the_cell": {"B": 4, "Ca": 5, "O": 65, "Si": 20, "Ti": 7}, "density_g_per_cm3": 2.575, "youngs_modulus_gpa": 71.39, "mean_coordination": 4.333, "mean_bond_length_angstrom": 1.798, "formation_energy_ev_per_atom": -3.04, "static_dielectric_constant": 6.499, "refractive_index": 1.651, "tauc_gap_ev": 4.805, "bulk_modulus_gpa": 56.677, "shear_modulus_gpa": 27.669, "electronic_dielectric_constant": 2.662, "hse06_gap_between_levels_at_gamma_ev": 4.496, "failures": [], "structure_from_the_learned_potential": {"cubic_cell_side_angstrom": 11.18, "positions_angstrom": {"B": [[9.95, 1.313, 0.286], [6.849, 1.123, 4.449], [3.659, 4.321, 4.638], [4.809, 0.246, 3.718]], "Ca": [[4.877, 2.416, 1.917], [10.472, 10.043, 9.102], [2.107, 10.856, 5.485], [7.582, 2.2, 7.463], [0.872, 6.018, 4.98]], "O": [[8.078, 1.011, 3.886], [5.773, 6.117, 5.523], [2.45, 8.029, 4.614], [5.569, 10.337, 3.189], [10.054, 3.5, 3.089], [3.85, 0.088, 9.999], [1.486, 6.805, 10.86], [10.29, 8.359, 7.244], [7.838, 7.97, 10.668], [10.146, 3.084, 5.822], [2.58, 5.414, 1.684], [7.822, 4.878, 10.026], [4.281, 11.13, 5.036], [3.463, 7.454, 9.252], [7.544, 6.049, 7.593], [3.836, 3.869, 3.321], [6.438, 3.787, 6.733], [10.107, 0.381, 10.549], [1.744, 2.215, 10.263], [9.196, 4.017, 7.977], [5.017, 5.723, 7.982], [7.119, 1.891, 9.694], [1.936, 0.27, 0.91], [6.564, 6.13, 0.829], [9.71, 6.42, 9.028], [8.374, 7.648, 2.079], [9.251, 9.85, 3.292], [10.049, 6.098, 3.505], [1.657, 10.104, 3.202], [0.073, 2.894, 8.3], [3.446, 10.365, 7.372], [9.176, 10.623, 5.818], [5.905, 8.089, 8.788], [6.002, 1.099, 0.537], [3.242, 5.601, 4.804], [1.262, 3.997, 3.664], [1.106, 0.388, 8.48], [0.083, 5.328, 1.354], [3.668, 3.441, 5.66], [8.304, 9.302, 8.454], [6.027, 8.628, 1.229], [6.69, 3.489, 0.712], [2.357, 2.78, 1.505], [8.459, 7.901, 5.146], [6.559, 10.154, 10.17], [5.703, 0.569, 8.048], [11.157, 8.3, 4.261], [3.662, 0.629, 2.829], [1.185, 4.178, 6.486], [1.046, 6.897, 8.286], [6.67, 0.886, 5.772], [11.041, 1.931, 0.939], [1.535, 1.86, 5.367], [2.607, 2.358, 7.781], [10.579, 5.667, 6.74], [8.783, 4.912, 1.34], [8.725, 1.824, 0.707], [1.294, 7.651, 2.133], [6.612, 9.481, 6.384], [4.188, 7.881, 6.731], [4.899, 7.825, 3.466], [1.509, 9.136, 9.546], [10.646, 0.842, 4.072], [5.727, 1.426, 3.704], [3.625, 9.433, 1.668]], "Si": [[1.325, 2.005, 8.725], [7.49, 4.887, 0.421], [7.15, 8.829, 9.477], [2.264, 2.967, 6.312], [1.886, 7.549, 9.499], [2.382, 4.051, 2.528], [10.015, 4.954, 2.365], [5.048, 9.04, 2.418], [7.237, 7.617, 0.964], [10.666, 6.91, 7.802], [8.539, 5.341, 8.659], [4.655, 7.281, 8.169], [1.329, 6.336, 1.196], [1.413, 1.779, 0.593], [7.263, 2.045, 0.11], [2.728, 10.702, 2.095], [9.282, 11.139, 4.234], [6.209, 5.322, 6.898], [1.382, 8.502, 3.515], [10.696, 3.963, 7.114]], "Ti": [[5.687, 0.458, 9.876], [9.358, 7.982, 3.607], [8.447, 9.1, 6.515], [2.65, 10.536, 8.913], [5.424, 10.816, 6.516], [4.32, 7.136, 5.043], [11.055, 2.604, 4.328]]}}, "structure_relaxed_by_dft": {"cubic_cell_side_angstrom": 11.203, "positions_angstrom": {"B": [[9.973, 1.318, 0.277], [6.881, 1.112, 4.448], [3.658, 4.353, 4.643], [4.823, 0.249, 3.734]], "Ca": [[4.904, 2.425, 1.938], [10.492, 10.065, 9.12], [2.132, 10.879, 5.496], [7.579, 2.187, 7.484], [0.867, 6.031, 4.981]], "O": [[8.113, 0.989, 3.885], [5.759, 6.103, 5.534], [2.48, 8.106, 4.655], [5.568, 10.339, 3.228], [10.093, 3.51, 3.104], [3.843, 0.112, 10.012], [1.485, 6.855, 10.901], [10.3, 8.376, 7.257], [7.862, 8.013, 10.693], [10.168, 3.086, 5.825], [2.584, 5.404, 1.667], [7.844, 4.886, 10.048], [4.299, 11.18, 5.061], [3.463, 7.459, 9.268], [7.538, 6.048, 7.603], [3.843, 3.88, 3.327], [6.431, 3.777, 6.761], [10.144, 0.411, 10.534], [1.727, 2.211, 10.283], [9.207, 4.03, 7.98], [5.016, 5.725, 8.003], [7.132, 1.887, 9.712], [1.944, 0.265, 0.909], [6.596, 6.152, 0.827], [9.711, 6.436, 9.033], [8.411, 7.667, 2.082], [9.311, 9.859, 3.316], [10.075, 6.11, 3.525], [1.663, 10.126, 3.198], [0.066, 2.902, 8.306], [3.456, 10.396, 7.383], [9.186, 10.652, 5.844], [5.924, 8.083, 8.813], [6.005, 1.105, 0.533], [3.227, 5.636, 4.791], [1.273, 4.003, 3.672], [1.116, 0.392, 8.473], [0.077, 5.357, 1.363], [3.663, 3.481, 5.675], [8.311, 9.336, 8.472], [6.063, 8.655, 1.251], [6.707, 3.496, 0.704], [2.36, 2.771, 1.511], [8.478, 7.92, 5.16], [6.53, 10.176, 10.178], [5.704, 0.596, 8.059], [11.193, 8.302, 4.284], [3.677, 0.63, 2.837], [1.177, 4.192, 6.485], [1.031, 6.908, 8.32], [6.703, 0.874, 5.776], [11.062, 1.921, 0.957], [1.546, 1.871, 5.383], [2.605, 2.385, 7.803], [10.596, 5.68, 6.749], [8.802, 4.909, 1.353], [8.738, 1.814, 0.701], [1.327, 7.643, 2.179], [6.622, 9.501, 6.407], [4.204, 7.892, 6.751], [4.908, 7.818, 3.461], [1.513, 9.161, 9.548], [10.692, 0.835, 4.099], [5.759, 1.418, 3.7], [3.646, 9.46, 1.671]], "Si": [[1.318, 2.01, 8.737], [7.514, 4.896, 0.424], [7.157, 8.854, 9.496], [2.269, 2.985, 6.325], [1.886, 7.569, 9.522], [2.39, 4.049, 2.529], [10.038, 4.967, 2.377], [5.062, 9.049, 2.429], [7.268, 7.642, 0.967], [10.678, 6.923, 7.815], [8.542, 5.348, 8.669], [4.664, 7.289, 8.19], [1.339, 6.35, 1.207], [1.413, 1.776, 0.597], [7.276, 2.045, 0.107], [2.74, 10.726, 2.098], [9.327, 11.155, 4.255], [6.2, 5.314, 6.913], [1.399, 8.527, 3.544], [10.709, 3.971, 7.12]], "Ti": [[5.678, 0.47, 9.889], [9.388, 7.993, 3.622], [8.452, 9.117, 6.525], [2.656, 10.566, 8.922], [5.442, 10.85, 6.533], [4.325, 7.154, 5.053], [11.088, 2.606, 4.339]]}}, "run_times": ["melt and quench on the learned potential PET-MAD-S 1.6, 6 runs (99 to 104 atoms): 8,684 to 13,304 s each on 4 vCPUs (AMD EPYC).", "r²SCAN+rVV10 relaxation in VASP, 6 runs (99 to 104 atoms): 479 to 847 s each on 16 vCPUs (AMD EPYC, Intel Xeon).", "r²SCAN response to a field in VASP, 4 runs (99 to 102 atoms): 1,122 to 1,382 s each on 16 vCPUs (AMD EPYC, Intel Xeon).", "r²SCAN+rVV10 force constants in VASP, 4 runs (99 to 102 atoms): 485 to 1,128 s each on 16 vCPUs (AMD EPYC, Intel Xeon).", "r²SCAN+rVV10 elastic constants in VASP, 6 runs (99 to 104 atoms): 846 to 1,558 s each on 16 vCPUs (AMD EPYC, Intel Xeon).", "HSE06 levels in VASP, 4 runs (99 to 102 atoms): 137 to 180 s each on 16 vCPUs (AMD EPYC, Intel Xeon).", "r²SCAN optical spectrum in VASP, 4 runs (99 to 102 atoms): 475 to 1,116 s each on 16 vCPUs (AMD EPYC, Intel Xeon).", "r²SCAN response to a field in VASP (again, by damped steps, as the Born charges had missed their sum rule) (101 atoms): 3,281 s on 16 vCPUs (AMD EPYC)."]}